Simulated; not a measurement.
{"formula": "CuAuF5", "space_group": "P-1", "property": "magnetic ground state among collinear orders", "method": {"name": "r²SCAN", "program": "dft", "known_error": "On insulators without a U in our tests, it told rightly whether a magnet has a net moment or is an antiferromagnet in 124 of 135, missed measured ordered moments by 0.4 μB on average, and gave an order to 9 of 22 that really have none."}, "notes": ["The moments are spins alone, and a site's is that within a sphere whose radius is about 0.4 of its atom's shortest bond.", "The values with spin–orbit coupling rest on a further run, with no atom moved and the spins started along c. All the others leave it out."], "caution": "Some of these results are doubtful; see the notes after them.", "structure": {"cell": {"a": 3.718, "b": 4.99, "c": 5.493, "alpha": 89.89, "beta": 83.06, "gamma": 71.29}, "sites": [["Cu", "1a", 0, 0, 0], ["Au", "1g", 0, 0.5, 0.5], ["F", "1d", 0.5, 0, 0], ["F", "2i", 0.1414, 0.6355, 0.1828], ["F", "2i", 0.1772, 0.7735, 0.6595]], "relaxed_in": "r²SCAN", "starting_structure": "a measured one from the Crystallography Open Database"}, "values": {"magnetic_order": "antiferromagnetic", "kind_of_order_is_decided_in_this_method": true, "net_moment_μB_per_formula_unit": 0.0, "site_moments_μB": {"Cu": [0.75, -0.75]}, "with_spin_orbit": {"sizes_of_spin_moments_μB": {"Cu": 0.75}}, "without_it_on_the_same_k_points": {"sizes_of_spin_moments_μB": {"Cu": 0.75}}, "list_of_orders": [{"order": "the ground state's order (spins opposed in all of the Cu–Cu pairs at 3.70 Å, none at 5.00 Å and none at 5.48 Å)", "energy_meV_per_magnetic_atom": -335}, {"order": "spins opposed in all of the Cu–Cu pairs at 3.70 Å, none at 5.00 Å and all at 5.48 Å", "energy_meV_per_magnetic_atom": -333}, {"order": "spins opposed in none of the Cu–Cu pairs at 3.70 Å, all at 5.00 Å and all at 5.48 Å", "energy_meV_per_magnetic_atom": -242}, {"order": "parallel spins", "energy_meV_per_magnetic_atom": -241}, {"order": "no moments", "energy_meV_per_magnetic_atom": 0}]}, "ground_state": {"method": "r²SCAN", "program": "dft", "energy_above_hull_meV_per_atom": 0}, "notes_on_the_results": {"notes": ["By their coarse meshes of k-points, the list's energies can be several meV off.", "Spins are opposed in all of the Cu–Cu pairs at 3.72 Å and in none at 4.99 Å. The spins form alternating (100) layers, 3.5 Å apart. The pairs that F bridges at over 140° are Cu–F–Cu at 3.72 Å (180°), all opposed.", "This is the lowest state found from nine collinear starts. The list's distances and energies, per Cu, are from rougher runs with fewer k-points, on the structure relaxed from parallel spins. With the two compared states relaxed and with the full k-points, this state lies 88 meV per Cu below parallel spins. The list leaves out further states, from −240 up. In the list, the state at 0 is a metal.", "Without a U, the gap in r²SCAN of a compound with moments on an open d shell can be several times too narrow."]}}